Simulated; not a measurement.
{"formula": "Lu2Co12P7", "space_group": "P-6", "property": "relaxed structure and formation energy", "method": {"name": "r²SCAN", "program": "dft", "known_error": "On magnetic metals in our tests, it missed measured formation enthalpies by 0.08 eV per atom and volumes by 2% on average. Its competing phases and elements may have used any of our builds. Put on one zero, their energies agreed within 0.13 meV per atom in nine of ten, but about one magnetic run in fifty ended in another state."}, "notes": ["A learned potential took the relaxation's first steps, and DFT finished it. No distortion of lower symmetry was looked for, except any that an order of spins or orbitals brings, so the crystal may be unstable against one.", "The hull is built from a list of measured and predicted phases of these elements, in the same method. Most of those were relaxed by a learned potential and then loosely by DFT, which in a few left the potential's cell as it was.", "In our tests the cohesive energies of 22 transition metals missed by 0.4 eV per atom on average, and a compound carries its elements' errors in proportion.", "The states at the Fermi level are averaged over about 0.1 eV.", "A label such as Lu1 counts that element's sites, in the structure's order.", "The formation energy is relative to hcp Lu (ferromagnetic in r²SCAN, unlike the real metal; the moments lower that metal by about 25 meV per Lu atom), ferromagnetic fcc Co (lower in r²SCAN than its usual form) and black P (measured enthalpies usually start from red P or else from white P, which lies higher).", "Our list of phases has no other structure of this formula, so none was compared.", "r²SCAN puts the magnetic metals Cr, Fe and Co too low in energy beside many of their compounds, so one that has been made can seem unstable, most of all where that element is among its competing phases. In our tests, the formation energies of CoSb, Co₂P, Zr₂Co, HfCo₂, FeGe, FeSi and Cr₃Si lay about 0.1 to 0.2 eV per atom above measured ones, but those of Pt's alloys with Cr or Fe (CrPt₃, FePt, FePt₃ and Fe₃Pt) lay about as far below.", "r²SCAN can give a metal moments that are too large, or that the real one lacks, and can choose the wrong order."], "structure": {"cell": {"a": 8.889, "c": 3.55}, "sites": [["Lu", "1a", 0, 0, 0], ["Lu", "1d", "1/3", "2/3", 0.5], ["Co", "3j", 0.0999, 0.3935, 0], ["Co", "3j", 0.3935, 0.215, 0], ["Co", "3k", 0.0495, 0.7678, 0.5], ["Co", "3k", 0.5367, 0.1037, 0.5], ["P", "1e", "2/3", "1/3", 0], ["P", "3j", 0.0774, 0.6292, 0], ["P", "3k", 0.2608, 0.0417, 0.5]], "relaxed_in": "r²SCAN", "before_relaxation": {"source": "a calculated one from the Materials Project", "space_group": "P-6", "cell": {"a": 8.962, "c": 3.561}, "sites": [["Lu", "1a", 0, 0, 0], ["Lu", "1d", "1/3", "2/3", 0.5], ["Co", "3j", 0.102, 0.3939, 0], ["Co", "3j", 0.393, 0.2146, 0], ["Co", "3k", 0.0496, 0.7699, 0.5], ["Co", "3k", 0.5341, 0.0993, 0.5], ["P", "1e", "2/3", "1/3", 0], ["P", "3j", 0.0746, 0.6264, 0], ["P", "3k", 0.2619, 0.0425, 0.5]]}}, "values": {"formation_energy_eV_per_atom": -0.731, "energy_above_hull_meV_per_atom": 1, "cohesive_energy_eV_per_atom": 4.97, "band_gap_eV": 0.0, "states_at_fermi_level_per_eV_per_atom": 0.37, "unenhanced_sommerfeld_coefficient_mJ_per_K2_per_mol_of_atoms": 0.87, "density_g_per_cm3": 8.71, "volume_Å3_per_atom": 11.57, "magnetic_order": "ferromagnetic", "kind_of_order_is_decided_in_this_method": true, "net_moment_μB_per_formula_unit": 6.34, "dimensions_of_bonding": 3, "is_polar": false, "nearest_neighbours_Å": {"Co–P": 2.11, "Lu–P": 2.77}, "neighbours": {"Lu1 and Lu2": "6 P at 2.77 to 2.79 Å, 12 Co at 2.88 to 3.37 Å and 2 Lu at 3.55 Å [LuP₆ trigonal prism; 3 more P at 3.69 to 3.70 Å]", "Co1 and Co3": "4 P at 2.20 to 2.28 Å, 5 Co at 2.48 to 2.68 Å and 3 Lu at 2.88 to 3.15 Å [CoP₄ tetrahedron, angles 102 to 114°]", "Co2": "4 P (1 at 2.11, 1 at 2.18 and 2 at 2.26 Å), 7 Co (1 at 2.48, 2 at 2.53 and 4 at 2.65 Å) and 1 Lu at 3.03 Å [CoP₄ tetrahedron, angles 99 to 115°]", "Co4": "5 P (1 at 2.23, 2 at 2.44 and 2 at 2.51 Å) and 7 Co (1 at 2.58, 4 at 2.65 and 2 at 2.68 Å)", "P1": "9 Co (3 at 2.11 and 6 at 2.51 Å)", "P2": "7 Co at 2.18 to 2.44 Å and 2 Lu at 2.77 Å", "P3": "7 Co at 2.21 to 2.28 Å and 2 Lu at 2.79 Å"}, "lowest_mixture_of_other_formulas": [{"formula": "LuCo5P3", "space_group": "Pnma", "share_of_atoms": 0.857, "formation_energy_eV_per_atom": -0.778, "structure_is_from": "the Materials Project"}, {"formula": "Co2P", "space_group": "Fm-3m", "share_of_atoms": 0.143, "formation_energy_eV_per_atom": -0.455, "structure_is_by_analogy": true}], "energy_above_that_mixture_meV_per_atom": 1}, "measured": ["Measured: saturation moment per atom 0.19 μB."], "notes_on_the_results": {"notes": ["Through its 6 P, each Lu shares faces with 2 Lu, edges with 12 Co, and corners with 18 Co. Through their 4 P, Co1 and Co3 each share edges with 3 Lu and 5 Co, and corners with 2 Lu and 14 Co (Co–P–Co 102 to 145°). Through its 4 P, Co2 shares edges with 1 Lu and 7 Co, and corners with 4 Lu and 12 Co (Co–P–Co 104 to 145°). Through its 5 P, Co4 shares edges with 1 Lu and 11 Co, and corners with 4 Lu and 12 Co (Co–P–Co 113 to 139°).", "The Co₂P in the mixture lies 50 meV per atom below a measured form, which is in space group Pnma (COD 9009202).", "The relaxed crystal is itself among the listed phases, one from the Materials Project, and the Materials Project or the COD lists a sample in its space group."]}, "run_times": {"relaxation_and_ground_state": ["r²SCAN single point, 2 runs (21 atoms): 24 s (160 k-points, light settings) and 31 s (63 k-points, spin-polarised) on 4 vCPUs (AMD EPYC).", "r²SCAN single point, 13 runs (spin-polarised): from 14 s (21 atoms, 160 k-points, light settings) to 3.9 min (42 atoms, 252 k-points) on 16 vCPUs (AMD EPYC), summing to 13 min.", "r²SCAN relaxation (21 atoms, 275 k-points, spin-polarised, 6 steps): 88 s on 4 vCPUs (AMD EPYC 9R45).", "r²SCAN relaxation (42 atoms, 84 k-points, spin-polarised, 6 steps): 2.5 min on 16 vCPUs (AMD EPYC).", "r²SCAN single point with band energies (21 atoms, 504 k-points, bands at 144 k-points, spin-polarised): 1.8 min on 16 vCPUs (Intel Xeon).", "Together these used 4.7 vCPU-hours."]}}